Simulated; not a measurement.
{"series": "Ions by the loss of I from MCl2I2, in the gas", "what_changes": "the central atom, M", "about": "These values are gathered from the members' own records, and the series may have further members that aren't given here. A pair of members is compared in the methods that have both. The methods disagree on it if two put it in opposite orders, each by more than any stated margin, and it's otherwise too close to tell if one is within that margin. Signs are counted likewise. A percentage is null where the mean size is within the margin. Agreement between methods doesn't show that they're right.", "quantities": [{"quantity": "the threshold at 0 K of dissociative attachment, with the electron on what is lost, in eV", "methods_and_checks": ["A threshold is the least energy that an electron has to bring for the parts at rest, with no barrier or resonance calculated, and a negative one means that the step gives out energy. Single points in PySCF, in a triple-zeta basis with diffuse functions (quadruple zeta for CCSD(T)), on ωB97X-D3(BJ) structures, with a shared spin–orbit shift and, unless the value is vertical, zero-point energy. A member may never have been made. Each ion has the lowest form that any start reached. Other isomers weren't searched for, and may lie lower. Thresholds of attachment aren't checked against measurements."], "members": [{"member": "e⁻ + CCl2I2 → CCl2I + I⁻", "ωB97M-V": -1.38, "PBE0-D3(BJ)": -1.46, "r²SCAN-D4": -1.62, "B2GP-PLYP-D3(BJ)": -1.29, "CCSD(T)": -1.33}, {"member": "e⁻ + SiCl2I2 → SiCl2I + I⁻", "ωB97M-V": 0.04, "PBE0-D3(BJ)": -0.02, "r²SCAN-D4": -0.15, "B2GP-PLYP-D3(BJ)": 0.06, "CCSD(T)": 0.01}, {"member": "e⁻ + GeCl2I2 → GeCl2I + I⁻", "ωB97M-V": -0.6, "PBE0-D3(BJ)": -0.55, "r²SCAN-D4": -0.68, "B2GP-PLYP-D3(BJ)": -0.44, "CCSD(T)": -0.51}, {"member": "e⁻ + SnCl2I2 → SnCl2I + I⁻", "ωB97M-V": -0.65, "PBE0-D3(BJ)": -0.62, "r²SCAN-D4": -0.74, "B2GP-PLYP-D3(BJ)": -0.53, "CCSD(T)": -0.58}], "agreement": {"margin": 0.05, "all methods": {"on_each_member's_sign": {"agree": 3, "disagree": 1}, "on_each_pair's_order": {"agree": 5, "disagree": 0, "too_close_to_tell": 1}}, "PBE0-D3(BJ) against ωB97M-V": {"on_each_member's_sign": {"agree": 3, "disagree": 0, "too_close_to_tell": 1}, "on_each_pair's_order": {"agree": 5, "disagree": 0, "too_close_to_tell": 1}, "mean_difference": -0.015, "mean_absolute_difference_as_percent_of_the_mean_size": 8.2, "mean_absolute_difference_in_changes_between_members_as_percent_of_their_mean_size": 11.1}, "r²SCAN-D4 against ωB97M-V": {"on_each_member's_sign": {"agree": 3, "disagree": 0, "too_close_to_tell": 1}, "on_each_pair's_order": {"agree": 5, "disagree": 0, "too_close_to_tell": 1}, "mean_difference": -0.15, "mean_absolute_difference_as_percent_of_the_mean_size": 22.5, "mean_absolute_difference_in_changes_between_members_as_percent_of_their_mean_size": 13.5}, "B2GP-PLYP-D3(BJ) against ωB97M-V": {"on_each_member's_sign": {"agree": 3, "disagree": 0, "too_close_to_tell": 1}, "on_each_pair's_order": {"agree": 5, "disagree": 0, "too_close_to_tell": 1}, "mean_difference": 0.0975, "mean_absolute_difference_as_percent_of_the_mean_size": 14.6, "mean_absolute_difference_in_changes_between_members_as_percent_of_their_mean_size": 10.4}, "CCSD(T) against ωB97M-V": {"on_each_member's_sign": {"agree": 3, "disagree": 0, "too_close_to_tell": 1}, "on_each_pair's_order": {"agree": 5, "disagree": 0, "too_close_to_tell": 1}, "mean_difference": 0.045, "mean_absolute_difference_as_percent_of_the_mean_size": 9.0, "mean_absolute_difference_in_changes_between_members_as_percent_of_their_mean_size": 8.8}}}, {"quantity": "the threshold at 0 K of dissociative ionisation, in eV", "methods_and_checks": ["A threshold is the least energy that an electron has to bring for the parts at rest, with no barrier or resonance calculated, and a negative one means that the step gives out energy. Single points in PySCF, in a triple-zeta basis with diffuse functions (quadruple zeta for CCSD(T)), on ωB97X-D3(BJ) structures, with a shared spin–orbit shift and, unless the value is vertical, zero-point energy. A member may never have been made. Each ion has the lowest form that any start reached. Other isomers weren't searched for, and may lie lower. The check that follows covers only the members that are marked as within it. On 16 measured thresholds of dissociative ionisation (of halomethanes, three hydrides and three carbonyls), ωB97M-V is off by a mean of 0.25 eV (2.1%), which passes the limit of 3% that was set beforehand, as do its trends."], "members": [{"member": "e⁻ + CCl2I2 → CCl2I⁺ + I + 2 e⁻", "note": "It's within the check.", "ωB97M-V": 9.33, "PBE0-D3(BJ)": 9.34, "r²SCAN-D4": 9.18, "B2GP-PLYP-D3(BJ)": 9.37, "CCSD(T)": 9.42}, {"member": "e⁻ + SiCl2I2 → SiCl2I⁺ + I + 2 e⁻", "ωB97M-V": 10.5, "PBE0-D3(BJ)": 10.64, "r²SCAN-D4": 10.56, "B2GP-PLYP-D3(BJ)": 10.54, "CCSD(T)": 10.52}, {"member": "e⁻ + GeCl2I2 → GeCl2I⁺ + I + 2 e⁻", "ωB97M-V": 10.48, "PBE0-D3(BJ)": 10.6, "r²SCAN-D4": 10.56, "B2GP-PLYP-D3(BJ)": 10.56, "CCSD(T)": 10.51}, {"member": "e⁻ + SnCl2I2 → SnCl2I⁺ + I + 2 e⁻", "ωB97M-V": 10.58, "PBE0-D3(BJ)": 10.65, "r²SCAN-D4": 10.64, "B2GP-PLYP-D3(BJ)": 10.65, "CCSD(T)": 10.6}], "agreement": {"margin": 0.05, "all methods": {"on_each_member's_sign": {"agree": 4, "disagree": 0}, "on_each_pair's_order": {"agree": 3, "disagree": 0, "too_close_to_tell": 3}}, "PBE0-D3(BJ) against ωB97M-V": {"on_each_member's_sign": {"agree": 4, "disagree": 0}, "on_each_pair's_order": {"agree": 3, "disagree": 0, "too_close_to_tell": 3}, "mean_difference": 0.085, "mean_absolute_difference_as_percent_of_the_mean_size": 0.8, "mean_absolute_difference_in_changes_between_members_as_percent_of_their_mean_size": 11.7}, "r²SCAN-D4 against ωB97M-V": {"on_each_member's_sign": {"agree": 4, "disagree": 0}, "on_each_pair's_order": {"agree": 5, "disagree": 0, "too_close_to_tell": 1}, "mean_difference": 0.0125, "mean_absolute_difference_as_percent_of_the_mean_size": 0.9, "mean_absolute_difference_in_changes_between_members_as_percent_of_their_mean_size": 18.3}, "B2GP-PLYP-D3(BJ) against ωB97M-V": {"on_each_member's_sign": {"agree": 4, "disagree": 0}, "on_each_pair's_order": {"agree": 5, "disagree": 0, "too_close_to_tell": 1}, "mean_difference": 0.0575, "mean_absolute_difference_as_percent_of_the_mean_size": 0.6, "mean_absolute_difference_in_changes_between_members_as_percent_of_their_mean_size": 4.0}, "CCSD(T) against ωB97M-V": {"on_each_member's_sign": {"agree": 4, "disagree": 0}, "on_each_pair's_order": {"agree": 5, "disagree": 0, "too_close_to_tell": 1}, "mean_difference": 0.04, "mean_absolute_difference_as_percent_of_the_mean_size": 0.4, "mean_absolute_difference_in_changes_between_members_as_percent_of_their_mean_size": 5.8}}}, {"quantity": "the threshold at 0 K of dissociative attachment, with the electron on what remains, in eV", "methods_and_checks": ["A threshold is the least energy that an electron has to bring for the parts at rest, with no barrier or resonance calculated, and a negative one means that the step gives out energy. Single points in PySCF, in a triple-zeta basis with diffuse functions (quadruple zeta for CCSD(T)), on ωB97X-D3(BJ) structures, with a shared spin–orbit shift and, unless the value is vertical, zero-point energy. A member may never have been made. Each ion has the lowest form that any start reached. Other isomers weren't searched for, and may lie lower. Thresholds of attachment aren't checked against measurements."], "members": [{"member": "e⁻ + CCl2I2 → CCl2I⁻ + I", "ωB97M-V": -0.6, "PBE0-D3(BJ)": -0.51, "r²SCAN-D4": -0.73, "B2GP-PLYP-D3(BJ)": -0.48, "CCSD(T)": -0.63}, {"member": "e⁻ + SiCl2I2 → SiCl2I⁻ + I", "ωB97M-V": -0.2, "PBE0-D3(BJ)": 0.02, "r²SCAN-D4": 0.01, "B2GP-PLYP-D3(BJ)": -0.01, "CCSD(T)": -0.11}, {"member": "e⁻ + GeCl2I2 → GeCl2I⁻ + I", "ωB97M-V": -1.52, "PBE0-D3(BJ)": -1.3, "r²SCAN-D4": -1.36, "B2GP-PLYP-D3(BJ)": -1.3, "CCSD(T)": -1.39}, {"member": "e⁻ + SnCl2I2 → SnCl2I⁻ + I", "ωB97M-V": -1.73, "PBE0-D3(BJ)": -1.57, "r²SCAN-D4": -1.63, "B2GP-PLYP-D3(BJ)": -1.64, "CCSD(T)": -1.68}], "agreement": {"margin": 0.05, "all methods": {"on_each_member's_sign": {"agree": 3, "disagree": 0, "too_close_to_tell": 1}, "on_each_pair's_order": {"agree": 6, "disagree": 0}}, "PBE0-D3(BJ) against ωB97M-V": {"on_each_member's_sign": {"agree": 3, "disagree": 0, "too_close_to_tell": 1}, "on_each_pair's_order": {"agree": 6, "disagree": 0}, "mean_difference": 0.172, "mean_absolute_difference_as_percent_of_the_mean_size": 17.0, "mean_absolute_difference_in_changes_between_members_as_percent_of_their_mean_size": 8.2}, "r²SCAN-D4 against ωB97M-V": {"on_each_member's_sign": {"agree": 3, "disagree": 0, "too_close_to_tell": 1}, "on_each_pair's_order": {"agree": 6, "disagree": 0}, "mean_difference": 0.085, "mean_absolute_difference_as_percent_of_the_mean_size": 14.8, "mean_absolute_difference_in_changes_between_members_as_percent_of_their_mean_size": 19.6}, "B2GP-PLYP-D3(BJ) against ωB97M-V": {"on_each_member's_sign": {"agree": 3, "disagree": 0, "too_close_to_tell": 1}, "on_each_pair's_order": {"agree": 6, "disagree": 0}, "mean_difference": 0.155, "mean_absolute_difference_as_percent_of_the_mean_size": 15.3, "mean_absolute_difference_in_changes_between_members_as_percent_of_their_mean_size": 8.3}, "CCSD(T) against ωB97M-V": {"on_each_member's_sign": {"agree": 4, "disagree": 0}, "on_each_pair's_order": {"agree": 6, "disagree": 0}, "mean_difference": 0.06, "mean_absolute_difference_as_percent_of_the_mean_size": 7.4, "mean_absolute_difference_in_changes_between_members_as_percent_of_their_mean_size": 9.4}}}]}